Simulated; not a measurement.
{"formula": "K4CuZn3F12", "space_group": "I4/mmm", "property": "orbital make-up of the electronic states", "method": {"name": "r²SCAN+U (U = 3 eV on Cu), with Löwdin's projections of the states", "program": "our DFT code", "known_error": "In our tests on eleven compounds of Cr to Ni, VASP's U, which acts on other orbitals than our DFT code's, gave the d states 1 to 9 points more of the valence edge, in one made the lowest empty state another band's, and moved the d states' centre up by up to 0.4 eV and the anion's p down by up to 0.6 in the five where those were compared, while another choice of orbitals often changes a share by 10 to 60% of itself."}, "notes": ["Our DFT code projects the states on free atoms' orbitals, made orthogonal by Löwdin's method, and our own script averages over energy, so counts and shares are approximate.", "A shell's centre is the mean energy of the middle 80% of its filled states, over all its element's atoms, and its marks are the means around their 10% and 90% points. Its count includes its share of the bonds, so a formally empty shell has one too.", "What a shell has below the lowest energy that is counted, as in the 2s bands of N, O and F, is left out, so its count can be short.", "In our tests against measurement (in arXiv:1505.05245 and arXiv:2007.11150), r²SCAN put the d states of Zn and Cd 1.6 to 3.2 eV too high.", "Energies are from the valence-band top, and states are counted down to −12 eV, or −17 for K 3p and Zn 3d. A shell may have gaps between its marks, so its centre is a mean and needn't be a level. Weight in a distant band can pull a mark far out, and the centre too.", "The U lowers the filled states of the shell that it acts on and raises the empty ones, so these figures depend on its size.", "The shares of the highest filled and the lowest empty state are means over any states that are degenerate with them. Those within 0.3 eV can differ, since a flatter band nearby can outweigh that state.", "The rest of the states lies in shells that aren't named, such as most elements' outer s, or in no orbital, as between the atoms. Most metals' empty p shells aren't projected on, so their neighbours' counts and shares take in part of that weight.", "The remaining notes are on the crystal's structure and ground state.", "In our tests on five chlorides and bromides, the gap in r²SCAN with a U was up to 1.5 eV too narrow. We have tested no fluoride, whose gap may be several eV too narrow.", "r²SCAN+U can choose the wrong magnetic order, or give one to a crystal that really has none.", "With a U, an order of the d orbitals can distort a crystal far more than it really does."], "caution": "The crystal's structure or ground state is in some doubt; see the notes after the results.", "values": {"filled_shells": {"K 3p": {"electrons_per_atom": 6.0, "centre_eV": -11.37, "lower_mark_eV": -11.5, "upper_mark_eV": -11.3}, "Cu 3d": {"electrons_per_atom": 9.1, "centre_eV": -3.52, "lower_mark_eV": -5.7, "upper_mark_eV": -1.4}, "Zn 3d": {"electrons_per_atom": 10.0, "centre_eV": -3.92, "lower_mark_eV": -5.6, "upper_mark_eV": -2.0}, "F 2p": {"electrons_per_atom": 5.8, "centre_eV": -3.34, "lower_mark_eV": -5.6, "upper_mark_eV": -2.0}}, "shares_within_0.3_eV_of_the_valence_band_top_percent": {"F 2p": 49, "Cu 3d": 33, "Zn 3d": 17, "the rest": 2}, "shares_within_0.3_eV_of_the_conduction_band_bottom_percent": {"Cu 3d": 80, "F 2p": 15, "Zn 3d": 1, "the rest": 4}, "shares_of_the_highest_filled_state_percent": {"F 2p": 51, "Cu 3d": 30, "Zn 3d": 18, "the rest": 1}, "shares_of_the_lowest_empty_state_percent": {"Cu 3d": 79, "F 2p": 15, "Zn 3d": 1, "the rest": 5}, "other_spins_edge_below_the_valence_band_top_eV": 0.29, "other_spins_edge_above_the_conduction_band_bottom_eV": 2.01, "top_and_bottom_have_opposite_spins": false}, "structure": {"cell": {"a": 8.136, "c": 7.995}, "sites": [["K", "8f", 0.25, 0.25, 0.25], ["Cu", "2a", 0, 0, 0], ["Zn", "2b", 0, 0, 0.5], ["Zn", "4c", 0, 0.5, 0], ["F", "4d", 0, 0.5, 0.25], ["F", "4e", 0, 0, 0.2392], ["F", "8i", 0.2547, 0, 0], ["F", "8j", 0.2539, 0.5, 0]], "relaxed_in": "r²SCAN+U (U = 3 eV on Cu)", "starting_structure": "a calculated one from the Alexandria database"}, "ground_state": {"method": "r²SCAN+U", "program": "our DFT code", "energy_above_hull_meV_per_atom": 6, "magnetic_order": "ferromagnetic", "kind_of_order_is_decided_in_this_method": false}, "notes_on_the_results": {"notes": ["The highest energy at which K 3p holds most of the states is −11.22 eV, and the next band begins 4.05 eV above that.", "The remaining notes are on the crystal's structure and ground state.", "The crystal's relaxation began in space group Im-3m with 20 atoms in the primitive cell, and didn't keep that symmetry.", "The magnetic order is undecided, since the lowest states are too close to rank with confidence. The spins lie 7.0 Å or more apart and hardly couple, so they would be paramagnetic at all but the lowest temperatures.", "The gap depends on the order: in r²SCAN+U and on the same k-points, another state, with opposed spins and no net moment, has a gap that is 0.11 eV wider.", "The electrons with a U may settle in several states, and this is the lowest that a search found in this cell."]}, "run_times": {"this_property": ["Our DFT code, r²SCAN+U single point with density of states (20 atoms, 5×5×5 k-mesh, 10×10×10 k-mesh for the density of states, spin-polarised): 27 s on 16 vCPUs (AMD EPYC)."]}}